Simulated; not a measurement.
{"series": "Selective deposition: a molecule's loss from a layer of each inhibitor on bare Pt(111), by H₂ [hydrogen]", "what_changes": "the inhibitor", "about": "These values are gathered from the members' own records, and the series may have further members that aren't given here. A pair of members is compared in the methods that have both. The methods disagree on it if two put it in opposite orders, each by more than any stated margin, and it's otherwise too close to tell if one is within that margin. Signs are counted likewise. A percentage is null where the mean size is within the margin. Agreement between methods doesn't show that they're right.", "quantities": [{"quantity": "the energy of the fastest reaction's top, from the reactants, in eV", "methods_and_checks": ["Each member is the first loss from one small, full layer, of a molecule from its better-held half (or of the nearest pairs, for a disulfide). A molecule's going back as it came is left out of the losses by heat. Which sorts were searched depends on what lies near those molecules, such as a proton of the face's, so a difference between members may be their packings' doing. A lower path, or another reaction altogether, may exist. Plane-wave PAW DFT on slabs in the DFT code. Learned potentials proposed the structures, r²SCAN+rVV10 converged them, and any other method is a single point on those. Energies have no zero-point terms. The fastest of the searched reactions is taken for each member, by transition-state theory at 250 °C and 10 Pa, so its sort can change along the series. No rate can exceed the gas's collisions with a site. A star marks what is bound to the surface, and an amorphous face is one small patch, whose sites may not be typical. A product can fall back until its by-product leaves, or until a further step uses it up, which is assumed to take a second. An H atom that splits off an arriving molecule on a metal is assumed not to return. This method's transition states missed our check against measurements: r²SCAN+rVV10 put 18 of 19, mostly of small molecules on silicon and metals, lower against the gas than experiments do, and was off by 0.38 eV on average (76% of their mean size, or 3.7 decades in a rate at 250 °C), and rev-vdW-DF2 by 0.30 eV (59%). A second check judged r²SCAN+rVV10's mean errors by pass marks that we fixed beforehand. Its measurements are mostly of small molecules, and its desorptions mostly of weakly bound ones, near 200 K. The 55 free-energy barriers to desorption from metals were 22% off, mostly too high, which passes, but is no better than guessing one value for all (rev-vdW-DF2 was 30% off, mostly too low, and misses). Without Au and Ag r²SCAN+rVV10's error is 32%, which would miss. The 31 on bare oxides and graphite were 18% off, which passes (rev-vdW-DF2 was 29% off, and misses). The 20 prefactors of desorption were 1.5 decades off, mostly too high, which only just passes, but is no better than guessing one value for all. The 16 free-energy barriers to a first reaction on metals were 26% off, mostly too low, which misses (rev-vdW-DF2 was 26% off, mostly too low, and misses). The 14 free-energy barriers to a layer's decomposition on metals were 51% off, mostly too high, which misses, and is no better than guessing one value for all (rev-vdW-DF2 was 50% off, and misses). The worst was four times too high, in a perfect layer that left its fragments no free site, and 3 more layers gave no value. The 10 chances that a precursor reacts at a collision were 4.2 decades off, too high in 8, which misses, and is no better than guessing one value for all (rev-vdW-DF2 was 4.0 decades off, too high in 8, and misses). About half of those references are our estimates from the dose that saturates a face, whereas the calculation is for its best site. The 12 chances that H₂ or CH₄ reacts at a collision with a metal were 1.6 decades off, too high in 12, which passes (rev-vdW-DF2 was 1.0 decades off, too high in 10, and passes). The 43 full layers' densities were 27% off, which misses. On metals the outcome was right for 42 of 43 molecules that react on heating, and 18 of 27 that leave whole, which misses. Another 5 of its slowest cases hadn't ended. No rate was checked for a precursor of Mo, Ru or Hf, on a native oxide, or for any precursor on a layer. These are calculated steps on ideal slabs, and no forecast of whether or where a film grows, even where the methods agree. A rule that we built on such steps called 22 of 50 published cases of selective deposition rightly (44%), where always saying “no selectivity” gets 25."], "members": [{"member": "BuPO₃H₂ [butylphosphonic acid]", "note": "C₄H₁₀O₃P* + H₂ → BuPO₃H₂ + H*. Its saddle is very loose, or another motion's. In r²SCAN+rVV10 its products lie 1.00 eV above that top, which can matter more to its rate. Its cell is the wider one.", "r²SCAN+rVV10": 0.3, "rev-vdW-DF2": 0.38}, {"member": "BuSH [butanethiol]", "note": "C₄H₉S* + H₂ → BuSH + H*. In r²SCAN+rVV10 its products lie 0.42 eV above that top, which can matter more to its rate. Its cell is the wider one. The layer is crowded, in that its weakest molecule gains 1.0 eV less than a lone one in r²SCAN+rVV10. Any one molecule's loss can relieve that, so a fast loss may only thin the layer.", "r²SCAN+rVV10": 0.7, "rev-vdW-DF2": 0.77, "optB88-vdW": 0.83}, {"member": "EtOH [ethanol]", "note": "C₂H₅O* + H₂ → EtOH + H*. Its saddle is very loose, or another motion's. Its cell is the wider one. The layer is crowded, in that its weakest molecule gains up to 0.3 eV less than a lone one in r²SCAN+rVV10. Any one molecule's loss can relieve that, so a fast loss may only thin the layer.", "rev-vdW-DF2": 0.28, "optB88-vdW": 0.29}, {"member": "Hacac [acetylacetone (enol)]", "note": "C₅H₇O₂* + H₂ → Hacac + H*. Its saddle is very loose, or another motion's. In r²SCAN+rVV10 its products lie 0.40 eV above that top, which can matter more to its rate. Its cell is the wider one. The layer is crowded, in that its weakest molecule gains 0.4 eV less than a lone one in r²SCAN+rVV10. Any one molecule's loss can relieve that, so a fast loss may only thin the layer.", "r²SCAN+rVV10": 0.26, "rev-vdW-DF2": 0.31, "optB88-vdW": 0.44}, {"member": "Si(nPr)(OMe)₃ [trimethoxy(propyl)silane]", "note": "C₆H₁₅O₃Si* + H₂ → Si(nPr)(OMe)₃ + H*. Its saddle is very loose, or another motion's. In r²SCAN+rVV10 its products lie 0.36 eV above that top, which can matter more to its rate. Its cell is the wider one. The layer is crowded, in that its weakest molecule gains 0.3 eV less than a lone one in r²SCAN+rVV10. Any one molecule's loss can relieve that, so a fast loss may only thin the layer.", "r²SCAN+rVV10": 0.12, "optB88-vdW": 0.25}, {"member": "SiMe₂(NMe₂)₂ [bis(dimethylamino)dimethylsilane]", "note": "C₆H₁₇N₂Si* + H₂ → SiMe₂(NMe₂)₂ + H*. In r²SCAN+rVV10 its products lie 0.83 eV above that top, which can matter more to its rate. Its cell is the wider one. The layer is crowded, in that its weakest molecule gains 0.8 eV less than a lone one in r²SCAN+rVV10. Any one molecule's loss can relieve that, so a fast loss may only thin the layer.", "r²SCAN+rVV10": 0.08, "rev-vdW-DF2": 0.26, "optB88-vdW": 0.37}, {"member": "SiMe₃(NMe₂) [(dimethylamino)trimethylsilane]", "note": "C₅H₁₄NSi* + H₂ → SiMe₃(NMe₂) + H*. In r²SCAN+rVV10 its products lie 0.53 eV above that top, which can matter more to its rate. Its cell is the wider one. The layer is crowded, in that its weakest molecule gains 0.4 eV less than a lone one in r²SCAN+rVV10. Any one molecule's loss can relieve that, so a fast loss may only thin the layer.", "r²SCAN+rVV10": 0.18, "rev-vdW-DF2": 0.26, "optB88-vdW": 0.37}, {"member": "butanal", "note": "C₄H₇O* + H₂ → butanal + H*. Its saddle is DFT's version of a proposed path's top, and wasn't joined to the reactants and the product, so a higher one may lie on the way. Its cell is the wider one. The layer is crowded, in that its weakest molecule gains 0.7 eV less than a lone one in r²SCAN+rVV10. Any one molecule's loss can relieve that, so a fast loss may only thin the layer.", "r²SCAN+rVV10": 0.54, "rev-vdW-DF2": 0.63, "optB88-vdW": 0.69}, {"member": "hexyne [3-hexyne]", "note": "C₆H₉* + H₂ → hexyne + H*. In r²SCAN+rVV10 its products lie 1.10 eV above that top, which can matter more to its rate. Its cell is the wider one. The layer is crowded, in that its weakest molecule gains 1.6 eV less than a lone one in r²SCAN+rVV10. Any one molecule's loss can relieve that, so a fast loss may only thin the layer.", "r²SCAN+rVV10": 0.49, "rev-vdW-DF2": 0.61, "optB88-vdW": 0.76}, {"member": "pyridine", "note": "C₅H₄N* + H₂ → pyridine + H*. In r²SCAN+rVV10 its products lie 0.45 eV above that top, which can matter more to its rate. Its cell is the wider one. The layer is crowded, in that its weakest molecule gains 0.6 eV less than a lone one in r²SCAN+rVV10. Any one molecule's loss can relieve that, so a fast loss may only thin the layer.", "r²SCAN+rVV10": 0.32, "rev-vdW-DF2": 0.39, "optB88-vdW": 0.49}]}, {"quantity": "the fastest reaction's effective free-energy barrier G at 250 °C and 10 Pa, in eV, such that its rate for a site is (kT/h) exp(−G/kT)", "methods_and_checks": ["Each member is the first loss from one small, full layer, of a molecule from its better-held half (or of the nearest pairs, for a disulfide). A molecule's going back as it came is left out of the losses by heat. Which sorts were searched depends on what lies near those molecules, such as a proton of the face's, so a difference between members may be their packings' doing. A lower path, or another reaction altogether, may exist. Plane-wave PAW DFT on slabs in the DFT code. Learned potentials proposed the structures, r²SCAN+rVV10 converged them, and any other method is a single point on those. Energies have no zero-point terms. The fastest of the searched reactions is taken for each member, by transition-state theory at 250 °C and 10 Pa, so its sort can change along the series. No rate can exceed the gas's collisions with a site. A star marks what is bound to the surface, and an amorphous face is one small patch, whose sites may not be typical. A product can fall back until its by-product leaves, or until a further step uses it up, which is assumed to take a second. An H atom that splits off an arriving molecule on a metal is assumed not to return. This method's transition states missed our check against measurements: r²SCAN+rVV10 put 18 of 19, mostly of small molecules on silicon and metals, lower against the gas than experiments do, and was off by 0.38 eV on average (76% of their mean size, or 3.7 decades in a rate at 250 °C), and rev-vdW-DF2 by 0.30 eV (59%). A second check judged r²SCAN+rVV10's mean errors by pass marks that we fixed beforehand. Its measurements are mostly of small molecules, and its desorptions mostly of weakly bound ones, near 200 K. The 55 free-energy barriers to desorption from metals were 22% off, mostly too high, which passes, but is no better than guessing one value for all (rev-vdW-DF2 was 30% off, mostly too low, and misses). Without Au and Ag r²SCAN+rVV10's error is 32%, which would miss. The 31 on bare oxides and graphite were 18% off, which passes (rev-vdW-DF2 was 29% off, and misses). The 20 prefactors of desorption were 1.5 decades off, mostly too high, which only just passes, but is no better than guessing one value for all. The 16 free-energy barriers to a first reaction on metals were 26% off, mostly too low, which misses (rev-vdW-DF2 was 26% off, mostly too low, and misses). The 14 free-energy barriers to a layer's decomposition on metals were 51% off, mostly too high, which misses, and is no better than guessing one value for all (rev-vdW-DF2 was 50% off, and misses). The worst was four times too high, in a perfect layer that left its fragments no free site, and 3 more layers gave no value. The 10 chances that a precursor reacts at a collision were 4.2 decades off, too high in 8, which misses, and is no better than guessing one value for all (rev-vdW-DF2 was 4.0 decades off, too high in 8, and misses). About half of those references are our estimates from the dose that saturates a face, whereas the calculation is for its best site. The 12 chances that H₂ or CH₄ reacts at a collision with a metal were 1.6 decades off, too high in 12, which passes (rev-vdW-DF2 was 1.0 decades off, too high in 10, and passes). The 43 full layers' densities were 27% off, which misses. On metals the outcome was right for 42 of 43 molecules that react on heating, and 18 of 27 that leave whole, which misses. Another 5 of its slowest cases hadn't ended. No rate was checked for a precursor of Mo, Ru or Hf, on a native oxide, or for any precursor on a layer. These are calculated steps on ideal slabs, and no forecast of whether or where a film grows, even where the methods agree. A rule that we built on such steps called 22 of 50 published cases of selective deposition rightly (44%), where always saying “no selectivity” gets 25."], "members": [{"member": "BuPO₃H₂ [butylphosphonic acid]", "note": "C₄H₁₀O₃P* + H₂ → BuPO₃H₂ + H*. Its saddle is very loose, or another motion's. In r²SCAN+rVV10 its products lie 1.00 eV above that top, which can matter more to its rate. In r²SCAN+rVV10 that rate is 10^-2.0 s⁻¹. Its cell is the wider one.", "rev-vdW-DF2": 1.48, "optB88-vdW": 1.9}, {"member": "BuSH [butanethiol]", "note": "C₄H₉S* + H₂ → BuSH + H*. In r²SCAN+rVV10 its products lie 0.42 eV above that top, which can matter more to its rate. In r²SCAN+rVV10 that rate is 10^-3.6 s⁻¹. Its cell is the wider one. The layer is crowded, in that its weakest molecule gains 1.0 eV less than a lone one in r²SCAN+rVV10. Any one molecule's loss can relieve that, so a fast loss may only thin the layer.", "rev-vdW-DF2": 1.8, "optB88-vdW": 1.85}, {"member": "EtOH [ethanol]", "note": "C₂H₅O* + H₂ → EtOH + H*. Its saddle is very loose, or another motion's. In r²SCAN+rVV10 that rate is 10^0.3 s⁻¹. Its cell is the wider one. The layer is crowded, in that its weakest molecule gains up to 0.3 eV less than a lone one in r²SCAN+rVV10. Any one molecule's loss can relieve that, so a fast loss may only thin the layer.", "rev-vdW-DF2": 1.38, "optB88-vdW": 1.39}, {"member": "Hacac [acetylacetone (enol)]", "note": "C₅H₇O₂* + H₂ → Hacac + H*. Its saddle is very loose, or another motion's. In r²SCAN+rVV10 its products lie 0.40 eV above that top, which can matter more to its rate. In r²SCAN+rVV10 that rate is 10^0.3 s⁻¹. Its cell is the wider one. The layer is crowded, in that its weakest molecule gains 0.4 eV less than a lone one in r²SCAN+rVV10. Any one molecule's loss can relieve that, so a fast loss may only thin the layer.", "rev-vdW-DF2": 1.37, "optB88-vdW": 1.5}, {"member": "Si(nPr)(OMe)₃ [trimethoxy(propyl)silane]", "note": "C₆H₁₅O₃Si* + H₂ → Si(nPr)(OMe)₃ + H*. Its saddle is very loose, or another motion's. In r²SCAN+rVV10 its products lie 0.36 eV above that top, which can matter more to its rate. In r²SCAN+rVV10 that rate is 10^1.7 s⁻¹. Its cell is the wider one. The layer is crowded, in that its weakest molecule gains 0.3 eV less than a lone one in r²SCAN+rVV10. Any one molecule's loss can relieve that, so a fast loss may only thin the layer.", "r²SCAN+rVV10": 1.17, "rev-vdW-DF2": 1.26, "optB88-vdW": 1.31}, {"member": "SiMe₂(NMe₂)₂ [bis(dimethylamino)dimethylsilane]", "note": "C₆H₁₇N₂Si* + H₂ → SiMe₂(NMe₂)₂ + H*. In r²SCAN+rVV10 its products lie 0.83 eV above that top, which can matter more to its rate. In r²SCAN+rVV10 that rate is 10^2.0 s⁻¹. Its cell is the wider one. The layer is crowded, in that its weakest molecule gains 0.8 eV less than a lone one in r²SCAN+rVV10. Any one molecule's loss can relieve that, so a fast loss may only thin the layer.", "r²SCAN+rVV10": 1.15, "rev-vdW-DF2": 1.31, "optB88-vdW": 1.42}, {"member": "SiMe₃(NMe₂) [(dimethylamino)trimethylsilane]", "note": "C₅H₁₄NSi* + H₂ → SiMe₃(NMe₂) + H*. In r²SCAN+rVV10 its products lie 0.53 eV above that top, which can matter more to its rate. In r²SCAN+rVV10 that rate is 10^1.5 s⁻¹. Its cell is the wider one. The layer is crowded, in that its weakest molecule gains 0.4 eV less than a lone one in r²SCAN+rVV10. Any one molecule's loss can relieve that, so a fast loss may only thin the layer.", "r²SCAN+rVV10": 1.2, "rev-vdW-DF2": 1.27, "optB88-vdW": 1.39}, {"member": "butanal", "note": "C₄H₇O* + H₂ → butanal + H*. Its saddle is DFT's version of a proposed path's top, and wasn't joined to the reactants and the product, so a higher one may lie on the way. In r²SCAN+rVV10 that rate is 10^-3.1 s⁻¹. Its cell is the wider one. The layer is crowded, in that its weakest molecule gains 0.7 eV less than a lone one in r²SCAN+rVV10. Any one molecule's loss can relieve that, so a fast loss may only thin the layer.", "r²SCAN+rVV10": 1.68, "rev-vdW-DF2": 1.77, "optB88-vdW": 1.82}, {"member": "hexyne [3-hexyne]", "note": "C₆H₉* + H₂ → hexyne + H*. In r²SCAN+rVV10 its products lie 1.10 eV above that top, which can matter more to its rate. In r²SCAN+rVV10 that rate is 10^-5.4 s⁻¹. Its cell is the wider one. The layer is crowded, in that its weakest molecule gains 1.6 eV less than a lone one in r²SCAN+rVV10. Any one molecule's loss can relieve that, so a fast loss may only thin the layer.", "r²SCAN+rVV10": 1.92, "rev-vdW-DF2": 1.7, "optB88-vdW": 1.84}, {"member": "pyridine", "note": "C₅H₄N* + H₂ → pyridine + H*. In r²SCAN+rVV10 its products lie 0.45 eV above that top, which can matter more to its rate. In r²SCAN+rVV10 that rate is 10^-0.5 s⁻¹. Its cell is the wider one. The layer is crowded, in that its weakest molecule gains 0.6 eV less than a lone one in r²SCAN+rVV10. Any one molecule's loss can relieve that, so a fast loss may only thin the layer.", "r²SCAN+rVV10": 1.41, "rev-vdW-DF2": 1.46}]}, {"quantity": "the fastest reaction's barrier from the bound molecule, in eV", "methods_and_checks": ["Each member is the first loss from one small, full layer, of a molecule from its better-held half (or of the nearest pairs, for a disulfide). A molecule's going back as it came is left out of the losses by heat. Which sorts were searched depends on what lies near those molecules, such as a proton of the face's, so a difference between members may be their packings' doing. A lower path, or another reaction altogether, may exist. Plane-wave PAW DFT on slabs in the DFT code. Learned potentials proposed the structures, r²SCAN+rVV10 converged them, and any other method is a single point on those. Energies have no zero-point terms. The fastest of the searched reactions is taken for each member, by transition-state theory at 250 °C and 10 Pa, so its sort can change along the series. No rate can exceed the gas's collisions with a site. A star marks what is bound to the surface, and an amorphous face is one small patch, whose sites may not be typical. A product can fall back until its by-product leaves, or until a further step uses it up, which is assumed to take a second. An H atom that splits off an arriving molecule on a metal is assumed not to return. This method's transition states missed our check against measurements: r²SCAN+rVV10 put 18 of 19, mostly of small molecules on silicon and metals, lower against the gas than experiments do, and was off by 0.38 eV on average (76% of their mean size, or 3.7 decades in a rate at 250 °C), and rev-vdW-DF2 by 0.30 eV (59%). A second check judged r²SCAN+rVV10's mean errors by pass marks that we fixed beforehand. Its measurements are mostly of small molecules, and its desorptions mostly of weakly bound ones, near 200 K. The 55 free-energy barriers to desorption from metals were 22% off, mostly too high, which passes, but is no better than guessing one value for all (rev-vdW-DF2 was 30% off, mostly too low, and misses). Without Au and Ag r²SCAN+rVV10's error is 32%, which would miss. The 31 on bare oxides and graphite were 18% off, which passes (rev-vdW-DF2 was 29% off, and misses). The 20 prefactors of desorption were 1.5 decades off, mostly too high, which only just passes, but is no better than guessing one value for all. The 16 free-energy barriers to a first reaction on metals were 26% off, mostly too low, which misses (rev-vdW-DF2 was 26% off, mostly too low, and misses). The 14 free-energy barriers to a layer's decomposition on metals were 51% off, mostly too high, which misses, and is no better than guessing one value for all (rev-vdW-DF2 was 50% off, and misses). The worst was four times too high, in a perfect layer that left its fragments no free site, and 3 more layers gave no value. The 10 chances that a precursor reacts at a collision were 4.2 decades off, too high in 8, which misses, and is no better than guessing one value for all (rev-vdW-DF2 was 4.0 decades off, too high in 8, and misses). About half of those references are our estimates from the dose that saturates a face, whereas the calculation is for its best site. The 12 chances that H₂ or CH₄ reacts at a collision with a metal were 1.6 decades off, too high in 12, which passes (rev-vdW-DF2 was 1.0 decades off, too high in 10, and passes). The 43 full layers' densities were 27% off, which misses. On metals the outcome was right for 42 of 43 molecules that react on heating, and 18 of 27 that leave whole, which misses. Another 5 of its slowest cases hadn't ended. No rate was checked for a precursor of Mo, Ru or Hf, on a native oxide, or for any precursor on a layer. These are calculated steps on ideal slabs, and no forecast of whether or where a film grows, even where the methods agree. A rule that we built on such steps called 22 of 50 published cases of selective deposition rightly (44%), where always saying “no selectivity” gets 25."], "members": [{"member": "BuSH [butanethiol]", "note": "C₄H₉S* + H₂ → BuSH + H*. In r²SCAN+rVV10 its products lie 0.42 eV above that top, which can matter more to its rate. Its cell is the wider one. The layer is crowded, in that its weakest molecule gains 1.0 eV less than a lone one in r²SCAN+rVV10. Any one molecule's loss can relieve that, so a fast loss may only thin the layer.", "rev-vdW-DF2": 0.81, "optB88-vdW": 0.88}, {"member": "EtOH [ethanol]", "note": "C₂H₅O* + H₂ → EtOH + H*. Its saddle is very loose, or another motion's. Its cell is the wider one. The layer is crowded, in that its weakest molecule gains up to 0.3 eV less than a lone one in r²SCAN+rVV10. Any one molecule's loss can relieve that, so a fast loss may only thin the layer.", "rev-vdW-DF2": 0.35, "optB88-vdW": 0.39}, {"member": "Hacac [acetylacetone (enol)]", "note": "C₅H₇O₂* + H₂ → Hacac + H*. Its saddle is very loose, or another motion's. In r²SCAN+rVV10 its products lie 0.40 eV above that top, which can matter more to its rate. Its cell is the wider one. The layer is crowded, in that its weakest molecule gains 0.4 eV less than a lone one in r²SCAN+rVV10. Any one molecule's loss can relieve that, so a fast loss may only thin the layer.", "r²SCAN+rVV10": 0.32, "rev-vdW-DF2": 0.38, "optB88-vdW": 0.54}, {"member": "Si(nPr)(OMe)₃ [trimethoxy(propyl)silane]", "note": "C₆H₁₅O₃Si* + H₂ → Si(nPr)(OMe)₃ + H*. Its saddle is very loose, or another motion's. In r²SCAN+rVV10 its products lie 0.36 eV above that top, which can matter more to its rate. Its cell is the wider one. The layer is crowded, in that its weakest molecule gains 0.3 eV less than a lone one in r²SCAN+rVV10. Any one molecule's loss can relieve that, so a fast loss may only thin the layer.", "rev-vdW-DF2": 0.25, "optB88-vdW": 0.33}, {"member": "SiMe₂(NMe₂)₂ [bis(dimethylamino)dimethylsilane]", "note": "C₆H₁₇N₂Si* + H₂ → SiMe₂(NMe₂)₂ + H*. In r²SCAN+rVV10 its products lie 0.83 eV above that top, which can matter more to its rate. Its cell is the wider one. The layer is crowded, in that its weakest molecule gains 0.8 eV less than a lone one in r²SCAN+rVV10. Any one molecule's loss can relieve that, so a fast loss may only thin the layer.", "r²SCAN+rVV10": 0.19, "rev-vdW-DF2": 0.35, "optB88-vdW": 0.49}, {"member": "SiMe₃(NMe₂) [(dimethylamino)trimethylsilane]", "note": "C₅H₁₄NSi* + H₂ → SiMe₃(NMe₂) + H*. In r²SCAN+rVV10 its products lie 0.53 eV above that top, which can matter more to its rate. Its cell is the wider one. The layer is crowded, in that its weakest molecule gains 0.4 eV less than a lone one in r²SCAN+rVV10. Any one molecule's loss can relieve that, so a fast loss may only thin the layer.", "r²SCAN+rVV10": 0.24, "rev-vdW-DF2": 0.3, "optB88-vdW": 0.44}, {"member": "hexyne [3-hexyne]", "note": "C₆H₉* + H₂ → hexyne + H*. In r²SCAN+rVV10 its products lie 1.10 eV above that top, which can matter more to its rate. Its cell is the wider one. The layer is crowded, in that its weakest molecule gains 1.6 eV less than a lone one in r²SCAN+rVV10. Any one molecule's loss can relieve that, so a fast loss may only thin the layer.", "r²SCAN+rVV10": 0.55, "rev-vdW-DF2": 0.68, "optB88-vdW": 0.86}, {"member": "pyridine", "note": "C₅H₄N* + H₂ → pyridine + H*. In r²SCAN+rVV10 its products lie 0.45 eV above that top, which can matter more to its rate. Its cell is the wider one. The layer is crowded, in that its weakest molecule gains 0.6 eV less than a lone one in r²SCAN+rVV10. Any one molecule's loss can relieve that, so a fast loss may only thin the layer.", "r²SCAN+rVV10": 0.37, "rev-vdW-DF2": 0.44, "optB88-vdW": 0.55}]}]}